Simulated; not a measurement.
{"formula": "GaGeI", "space_group": "Cmcm", "property": "orbital make-up of the electronic states", "method": {"name": "r²SCAN+rVV10, with Löwdin's projections of the states", "program": "our DFT code", "known_error": "In our tests on 61 crystals, our DFT code and VASP agreed within 0.05 eV on a centre and 1 point on a share nine times in ten, but another choice of orbitals often changes a share by 10 to 60% of itself, and typically moves a centre by 0.1 eV, or by 0.3 for an early metal's d and 0.7 for a metal's p."}, "notes": ["Our DFT code projects the states on free atoms' orbitals, made orthogonal by Löwdin's method, and our own script averages over energy, so counts and shares are approximate.", "A shell's centre is the mean energy of the middle 80% of its filled states, over all its element's atoms, and its marks are the means around their 10% and 90% points. Its count includes its share of the bonds, so a formally empty shell has one too.", "Energies are from the valence-band top, and states are counted down to −17 eV. A shell may have gaps between its marks, so its centre is a mean and needn't be a level. Weight in a distant band can pull a mark far out, and the centre too.", "The shares of the highest filled and the lowest empty state are means over any states that are degenerate with them. Those within 0.3 eV can differ, since a flatter band nearby can outweigh that state.", "The rest of the states lies in shells that aren't named, such as most elements' outer s, or in no orbital, as between the atoms.", "These states are calculated without spin–orbit coupling, which would split I 5p."], "caution": "The crystal's structure or ground state is in some doubt; see the notes after the results.", "values": {"filled_shells": {"Ga 4s": {"electrons_per_atom": 1.2, "centre_eV": -7.1, "lower_mark_eV": -11.5, "upper_mark_eV": -2.8}, "Ga 4p": {"electrons_per_atom": 1.8, "centre_eV": null, "lower_mark_eV": null, "upper_mark_eV": -1.8}, "Ge 4s": {"electrons_per_atom": 1.3, "centre_eV": -9.2, "lower_mark_eV": -11.4, "upper_mark_eV": -5.1}, "Ge 4p": {"electrons_per_atom": 2.8, "centre_eV": -3.46, "lower_mark_eV": null, "upper_mark_eV": -1.4}, "I 5p": {"electrons_per_atom": 5.1, "centre_eV": -3.65, "lower_mark_eV": -5.9, "upper_mark_eV": -2.2}}, "shares_within_0.3_eV_of_the_valence_band_top_percent": {"Ge 4p": 41, "Ga 4p": 37, "I 5p": 17, "Ga 4s": 2, "Ge 4s": 1, "the rest": 2}, "shares_within_0.3_eV_of_the_conduction_band_bottom_percent": {"Ga 4s": 26, "Ge 4s": 22, "Ga 4p": 19, "I 5p": 14, "Ge 4p": 11, "the rest": 7}, "shares_of_the_highest_filled_state_percent": {"Ge 4p": 42, "Ga 4p": 38, "I 5p": 19, "the rest": 1}, "shares_of_the_lowest_empty_state_percent": {"Ga 4s": 29, "Ge 4s": 23, "Ga 4p": 18, "I 5p": 15, "Ge 4p": 9, "the rest": 7}}, "structure": {"cell": {"a": 4.257, "b": 21.024, "c": 4.009}, "sites": [["Ga", "4c", 0, 0.0907, 0.25], ["Ge", "4c", 0, 0.5343, 0.25], ["I", "4c", 0, 0.8218, 0.25]], "relaxed_in": "r²SCAN+rVV10", "starting_structure": "a calculated one from the Open Quantum Materials Database"}, "ground_state": {"method": "r²SCAN+rVV10", "program": "our DFT code", "energy_above_hull_meV_per_atom": 0, "magnetic_order": "none"}, "notes_on_the_results": {"notes": ["Part of Ga 4p lies far down, among the s bands, which pull its lower mark down to −12.8 eV, and can pull its centre too, which comes out at −5.12 eV, so neither is given as a value.", "Part of Ge 4p lies far down, among the s bands, which pull its lower mark down to −8.2 eV, so that isn't given as a value.", "The remaining notes are on the crystal's structure and ground state.", "In r²SCAN+rVV10, a gap as narrow as this crystal's is often half the real one, or less."]}, "run_times": {"this_property": ["Our DFT code, r²SCAN+rVV10 single point with density of states (6 atoms, 7×7×7 k-mesh, 2,366-point k-mesh for the density of states): 36 s on 16 vCPUs (Intel Xeon)."]}}